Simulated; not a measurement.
{"material": "HfO2 with Ti on 9.38% of the cation sites, stress-free", "series": ["Fluorite oxides with 3 Ti on cation sites, in a cell of 32 formula units, stress-free: the host changes", "HfO2 with 3 X on cation sites, in a cell of 32 formula units, stress-free: the element X changes", "HfO2 with n Ti on cation sites, in a cell of 32 formula units, stress-free: the number n changes"], "method": "Plane-wave PAW DFT in our DFT code, with static nuclei, in a neutral periodic cell of 32 formula units, Hf29Ti3O64. Structures were searched with the learned potential PET-MAD, which also proposed the steps, and relaxed on r²SCAN+rVV10's forces at the k-point (¼, ¼, ¼). Values in r²SCAN, PBEsol and LDA are each relaxed again in that functional, on its own lattice, and HSE06's are single points on the r²SCAN+rVV10 structures. Energies, gaps and charges are taken on four k-points that include Γ, after a search for lower electronic states, which also tries spin in the main method, and in the others if the gap is narrow. A gap is between the last filled and the first empty level there, a defect's included. The smooth cutoff is centred at 570 eV, or 510 eV in HSE06. The cell's edges are free and its angles held. The polar phase's long axis is a, its polar and spacer layers alternate along b, and its polar axis is c. Space groups are those of the pure oxides. The starting state was tested for a plateau by relaxing its atoms further, towards 0.001 eV/Å, and then its cell if they moved, and any fall of over 0.5 meV per formula unit was kept. The reversed states and any minimum on a route weren't tested so. The cations are in one fixed quasi-random arrangement. Coordinations are Hoppe's effective ones, with their weighted bond lengths. The dopants' and vacancies' sites aren't searched again in the reversed state, so it can differ in energy. Uniform reversal is a climbing elastic band on which the rows of anions along c are held in step, as is the ions' net shift along a and b. The atoms are otherwise free. A barrier is its top over the starting state. That top wasn't tested for a second unstable direction, so a lower way may lie beside it. The polarisation is half the charge that a reversal moves along c, by Berry phases. Those phases, and the images' and the reversed state's energies, are at (¼, ¼, ¼). The steepest slope is the field along c at which the band's own path would run downhill throughout. Nothing is relaxed in a field, so it only estimates the intrinsic coercive field. Real films switch by nuclei and moving walls, at lower fields. The free path holds no atoms, and its barrier depends on the cell's size. It was searched with PET-MAD, on which its way between the saddles rests. The other methods have only the saddle that is highest in the main one.", "known_errors": ["The checks against measurements give mean differences, for r²SCAN+rVV10 unless another method is named. Our marks were set beforehand. A value's is in brackets, and changes between compositions or stresses have to be within 50% of their size, with 80% going the right way.", "The polarisation by the tetragonal route, against spontaneous ones inferred from Y-doped HfO2 films: 12% off on 3 values (mark 20%). This met our marks.", "That polarisation, against √3 times the remanent one of (111) HfO2 films with Ce, Y or Zr: 2.1 times as large on 5 values (mark 20%); the changes are 46% off; 2 of 2 go the right way. This missed our marks. A remanent value counts only the part of a film that is polar and switches.", "The steepest slope of a uniform reversal's energy against its polarisation, on the route where it's least, against the coercive fields along c of (111) HfO2 films with Ce, Y or Zr: 7.7 times as large on 5 values (mark 50%). This missed our marks. Films switch by nuclei and moving walls.", "Barriers have no measured values. Other dopants weren't checked, nor the effects of vacancies or strain.", "VASP's r²SCAN+rVV10 differs by 4% on 22 barriers (of 74 meV per formula unit on average).", "In undoped crystals, on 24 barriers (of 106 meV per formula unit on average), the differences from the RPA are 5% for r²SCAN+rVV10, 7% for r²SCAN, 5% for PBEsol, 9% for LDA and 12% for HSE06.", "The free path is searched twice, the second time harder, and the lower sound one is kept. ", "Our DFT code warns that the Berry phases' mesh is coarse, but 2×2×4 k-points changed 15 polarisations by 0.3% at most.", "Another quasi-random arrangement of the dopants changed 48 uniform barriers by 11% on average, and 37 meV per formula unit at most."], "doubts": ["Some of these results are doubtful; see the notes after them."], "starting_state": {"r²SCAN+rVV10": {"a_b_c_A": [5.224, 4.989, 5.025], "volume_per_cation_site_A3": 32.74, "by_element": {"Ti": {"coordination": 5.8, "bond_A": 2.006, "bader_charge_e": 2.36}, "Hf": {"coordination": 6.7, "bond_A": 2.127, "bader_charge_e": 2.73}, "O": {"coordination": 3.4, "bond_A": 2.113, "bader_charge_e": -1.35}}, "mean_anion_shifts_from_fluorite_A": {"tetragonal_along_a": 0.363, "polar_along_c": 0.276, "antipolar_along_c": 0.281}}, "gap_eV": {"r²SCAN+rVV10": 3.36, "HSE06": 4.65}}, "uniform_reversal": {"by the tetragonal structure": {"motion": "The threefold oxygens go back through their fluorite sites, and the same layers end polar.", "barrier_meV_per_formula_unit": {"r²SCAN+rVV10": 67.8, "r²SCAN": 62.7, "PBEsol": 64.1, "LDA": 69.6, "HSE06": 57.8}, "polarisation_uC_per_cm2": {"r²SCAN+rVV10": 53.2, "r²SCAN": 49.4, "PBEsol": 53.7, "LDA": 57.6}, "steepest_slope_as_a_field_there_and_back_MV_per_cm": {"r²SCAN+rVV10": [11.7, 19.1], "r²SCAN": [9.9, 17.1], "PBEsol": [11.6, 17.8], "LDA": [13.5, 19.7]}, "reversed_state's_energy_meV_per_formula_unit": {"r²SCAN+rVV10": 2.8, "r²SCAN": 3.9, "PBEsol": 2.6, "LDA": 2.0}, "r²SCAN+rVV10": {"tetragonal_minimum": "a distorted one, in which only 69% of the Hf and Zr that could have eight bonds keep them", "anions'_mean_travel_against_the_cations_A": 0.558, "effective_charge_of_an_anion_over_that_travel_e": -1.95, "images": {"charge_switched_uC_per_cm2": [0.0, 8.3, 16.5, 25.2, 35.4, 43.9, 54.4, 65.3, 78.0, 84.5, 91.4, 98.4, 106.4], "energy_meV_per_formula_unit": [0.0, 8.2, 26.6, 44.5, 52.5, 49.6, 45.6, 55.4, 67.9, 61.8, 42.0, 15.4, 2.8], "largest_force_left_eV_per_A": 0.04}}, "top": {"r²SCAN+rVV10": {"a_b_c_A": [5.22, 5.031, 5.037], "volume_per_cation_site_A3": 33.07, "by_element": {"Ti": {"coordination": 4.3, "bond_A": 1.901, "bader_charge_e": 2.33}, "Hf": {"coordination": 6.3, "bond_A": 2.117, "bader_charge_e": 2.74}, "O": {"coordination": 3.0, "bond_A": 2.093, "bader_charge_e": -1.35}}, "mean_anion_shifts_from_fluorite_A": {"tetragonal_along_a": 0.334, "polar_along_c": -0.13, "antipolar_along_c": -0.092}}, "gap_eV": {"r²SCAN+rVV10": 3.61, "HSE06": 4.9}}}, "with the layers changing roles": {"motion": "The spacer layers turn polar as the polar ones turn into spacers. Halfway is the Pbcn structure, or the tetragonal one where the antipolar shift vanishes.", "barrier_meV_per_formula_unit": {"r²SCAN+rVV10": 58.6, "PBEsol": 58.8, "HSE06": 16.0}, "HSE06_along_the_band": {"about": "The r²SCAN+rVV10 top is image 9, where the start is 0. HSE06 was run on each inner image whose r²SCAN+rVV10 energy over the start is positive and exceeds 80% of HSE06's at that top, and its highest counts as its top. Its own path wasn't relaxed.", "energy_by_image_meV_per_formula_unit": {"2": 15.4, "3": 15.2, "4": 2.7, "5": -17.7, "6": -33.3, "7": -17.8, "8": 2.4, "9": 15.3, "10": 16.0}}, "polarisation_uC_per_cm2": {"r²SCAN+rVV10": 52.5, "r²SCAN": 48.2, "PBEsol": 53.1, "LDA": 57.2}, "steepest_slope_as_a_field_there_and_back_MV_per_cm": {"r²SCAN+rVV10": [11.6, 11.8], "r²SCAN": [15.2, 15.1], "PBEsol": [11.7, 11.7], "LDA": [16.4, 16.5]}, "reversed_state's_energy_meV_per_formula_unit": {"r²SCAN+rVV10": 0.1, "r²SCAN": 0.1, "PBEsol": 0.1, "LDA": 0.1}, "antipolar_shift_near_halfway_A": {"r²SCAN+rVV10": 0.4, "r²SCAN": 0.4, "PBEsol": 0.4, "LDA": 0.39}, "r²SCAN+rVV10": {"anions'_mean_travel_against_the_cations_A": 0.552, "effective_charge_of_an_anion_over_that_travel_e": -1.94, "images": {"charge_switched_uC_per_cm2": [0.0, 10.3, 22.7, 36.4, 42.1, 47.8, 52.4, 57.0, 62.6, 68.4, 82.1, 94.6, 105.0], "energy_meV_per_formula_unit": [0.0, 12.3, 40.8, 58.6, 54.5, 42.7, 34.6, 42.7, 54.4, 58.8, 41.4, 11.9, 0.1], "largest_force_left_eV_per_A": 0.04}}, "top": {"r²SCAN+rVV10": {"a_b_c_A": [5.487, 4.964, 5.087], "volume_per_cation_site_A3": 34.64, "by_element": {"Ti": {"coordination": 5.5, "bond_A": 1.959, "bader_charge_e": 2.38}, "Hf": {"coordination": 5.8, "bond_A": 2.084, "bader_charge_e": 2.74}, "O": {"coordination": 2.9, "bond_A": 2.07, "bader_charge_e": -1.35}}, "mean_anion_shifts_from_fluorite_A": {"tetragonal_along_a": 0.488, "polar_along_c": -0.094, "antipolar_along_c": 0.315}}, "gap_eV": {"r²SCAN+rVV10": 3.84, "HSE06": 5.14}}}, "across the cation planes": {"motion": "The threefold oxygens go on through a plane of cations, by the Pbcm structure. That moves charge the opposite way to the other two routes.", "barrier_meV_per_formula_unit": {"r²SCAN+rVV10": 146.6, "r²SCAN": 161.2, "PBEsol": 147.0, "LDA": 142.8, "HSE06": 175.9}, "polarisation_uC_per_cm2": {"r²SCAN+rVV10": 70.5, "r²SCAN": 73.8, "PBEsol": 70.0, "LDA": 68.1}, "steepest_slope_as_a_field_there_and_back_MV_per_cm": {"r²SCAN+rVV10": [15.8, 15.9], "r²SCAN": [16.3, 16.4], "PBEsol": [16.3, 16.3], "LDA": [17.3, 17.4]}, "reversed_state's_energy_meV_per_formula_unit": {"r²SCAN+rVV10": 0.1, "r²SCAN": 0.2, "PBEsol": 0.2, "LDA": 0.2}, "r²SCAN+rVV10": {"anions'_mean_travel_against_the_cations_A": 0.705, "effective_charge_of_an_anion_over_that_travel_e": -2.04, "images": {"charge_switched_uC_per_cm2": [0.0, 9.5, 21.2, 35.2, 51.8, 70.1, 88.2, 105.1, 119.5, 131.4, 140.9], "energy_meV_per_formula_unit": [0.0, 10.3, 42.4, 87.0, 128.4, 146.5, 129.3, 89.2, 43.8, 10.6, 0.1], "largest_force_left_eV_per_A": 0.03}}, "top": {"r²SCAN+rVV10": {"a_b_c_A": [5.234, 4.934, 4.948], "volume_per_cation_site_A3": 31.95, "by_element": {"Ti": {"coordination": 5.5, "bond_A": 1.976, "bader_charge_e": 2.34}, "Hf": {"coordination": 6.2, "bond_A": 2.114, "bader_charge_e": 2.72}, "O": {"coordination": 3.1, "bond_A": 2.086, "bader_charge_e": -1.34}}, "mean_anion_shifts_from_fluorite_A": {"tetragonal_along_a": 0.364, "polar_along_c": 0.616, "antipolar_along_c": 0.616}}, "gap_eV": {"r²SCAN+rVV10": 3.46, "HSE06": 4.65}}}}, "easiest_uniform_route": {"r²SCAN+rVV10": "with the layers changing roles", "PBEsol": "with the layers changing roles", "LDA": "by the tetragonal structure", "HSE06": "with the layers changing roles"}, "lowest_free_path_found": {"search": "PET-MAD relaxed 14 paths, towards 3 reversed states. The one that was kept, by its r²SCAN+rVV10 top, began as the route with the layers changing roles, taken as a moving front. It has 2 high summits in PET-MAD, of which r²SCAN+rVV10 refined 1.", "barrier_meV_per_formula_unit": {"r²SCAN+rVV10": 53.8, "r²SCAN": 29.9, "PBEsol": 54.3, "LDA": 52.5, "HSE06": 9.9}, "r²SCAN+rVV10": {"barrier_eV_per_cell": 1.72, "barrier_over_the_lowest_uniform_one": 0.92, "rows_of_oxygen_at_the_top": {"under a fifth of the way": 0, "on their way": 14, "over four fifths of the way": 2}}, "top": {"r²SCAN+rVV10": {"a_b_c_A": [5.489, 4.956, 5.095], "volume_per_cation_site_A3": 34.65, "by_element": {"Ti": {"coordination": 5.6, "bond_A": 1.956, "bader_charge_e": 2.38}, "Hf": {"coordination": 5.8, "bond_A": 2.085, "bader_charge_e": 2.74}, "O": {"coordination": 2.9, "bond_A": 2.07, "bader_charge_e": -1.35}}, "mean_anion_shifts_from_fluorite_A": {"tetragonal_along_a": 0.488, "polar_along_c": -0.08, "antipolar_along_c": 0.312}}, "gap_eV": {"r²SCAN+rVV10": 3.84, "HSE06": 5.15}}}, "changes": {"from": "HfO2, stress-free", "the barrier to uniform reversal by the tetragonal structure, in meV per formula unit": {"r²SCAN+rVV10": -17.8, "r²SCAN": -21.9, "PBEsol": -15.7, "LDA": -9.3, "HSE06": -22.4, "methods_agree_on_the_sign": "yes"}, "the barrier to uniform reversal with the layers changing roles, in meV per formula unit": {"HSE06": -36.0, "methods_agree_on_the_sign": "yes"}, "the barrier to uniform reversal across the cation planes, in meV per formula unit": {"r²SCAN+rVV10": -21.1, "r²SCAN": -20.8, "PBEsol": -23.5, "LDA": -23.4, "HSE06": -24.2, "methods_agree_on_the_sign": "yes"}, "the barrier on the lowest free path found, in meV per formula unit": {"methods_agree_on_the_sign": "yes", "note": "The two paths lead to different reversed states, by different routes, which the methods can rank differently."}, "the polarisation that reverses by the tetragonal structure, in μC/cm²": {"r²SCAN+rVV10": -0.7, "r²SCAN": -2.8, "PBEsol": -0.7, "LDA": 0.7, "methods_agree_on_the_sign": "no"}, "the polarisation that reverses across the cation planes, in μC/cm²": {"r²SCAN+rVV10": 2.3, "r²SCAN": 4.5, "PBEsol": 2.3, "LDA": 0.7, "methods_agree_on_the_sign": "yes"}}, "r²SCAN+rVV10_structure_at_the_top_with_the_layers_changing_roles": {"cell_A": [[10.975, 0.0, 0.0], [0.0, 9.927, 0.0], [0.0, 0.0, 10.175]], "fractional_positions": {"Ti": "0.0287 0.0017 0.0170; 0.2216 0.5045 0.2728; 0.5323 0.4999 0.5214", "Hf": "0.0250 0.9954 0.5300; 0.9771 0.2454 0.2678; 0.9770 0.2571 0.7787; 0.0214 0.4939 0.0306; 0.0270 0.5023 0.5185; 0.9746 0.7594 0.2719; 0.9803 0.7572 0.7809; 0.2220 0.9994 0.2712; 0.2315 0.9969 0.7781; 0.2703 0.2624 0.0344; 0.2733 0.2541 0.5232; 0.2219 0.4932 0.7769; 0.2734 0.7508 0.0221; 0.2731 0.7500 0.5201; 0.5192 0.0029 0.0220; 0.5221 0.9952 0.5264; 0.4780 0.2587 0.2809; 0.4711 0.2600 0.7752; 0.5236 0.4973 0.0261; 0.4756 0.7508 0.2734; 0.4749 0.7490 0.7700; 0.7210 0.9948 0.2746; 0.7252 0.0011 0.7741; 0.7697 0.2544 0.0227; 0.7799 0.2507 0.5217; 0.7289 0.4982 0.2761; 0.7242 0.4982 0.7722; 0.7719 0.7540 0.0223; 0.7771 0.7561 0.5278", "O": "0.1736 0.1072 0.1067; 0.0772 0.1106 0.3669; 0.1786 0.1050 0.6126; 0.0703 0.0994 0.8601; 0.0968 0.3694 0.1713; 0.1763 0.3919 0.4181; 0.0857 0.3761 0.6662; 0.1484 0.3651 0.9173; 0.1772 0.6032 0.1129; 0.0747 0.6070 0.3517; 0.1784 0.6058 0.6120; 0.0732 0.6055 0.8667; 0.0786 0.8878 0.1649; 0.1570 0.8702 0.4156; 0.0956 0.8717 0.6709; 0.1585 0.8749 0.9218; 0.4251 0.1537 0.1111; 0.3238 0.1479 0.3561; 0.4247 0.1425 0.6128; 0.3216 0.1479 0.8676; 0.3384 0.3895 0.1818; 0.4276 0.3751 0.4379; 0.3293 0.3672 0.6764; 0.4002 0.3857 0.9211; 0.4281 0.6490 0.1046; 0.3175 0.6367 0.3509; 0.4329 0.6339 0.6004; 0.3221 0.6453 0.8546; 0.3336 0.8737 0.1714; 0.4089 0.8716 0.4204; 0.3418 0.8714 0.6671; 0.4079 0.8773 0.9165; 0.6748 0.1066 0.1098; 0.5721 0.1068 0.3632; 0.6757 0.1075 0.6083; 0.5709 0.1092 0.8577; 0.5939 0.3729 0.1699; 0.6674 0.3782 0.4240; 0.5787 0.3882 0.6689; 0.6524 0.3712 0.9162; 0.6753 0.6079 0.1127; 0.5716 0.6008 0.3611; 0.6780 0.6060 0.6071; 0.5752 0.6094 0.8638; 0.5808 0.8795 0.1705; 0.6572 0.8700 0.4201; 0.5928 0.8721 0.6704; 0.6608 0.8808 0.9225; 0.9303 0.1342 0.0995; 0.8245 0.1426 0.3542; 0.9288 0.1449 0.6129; 0.8207 0.1501 0.8580; 0.8442 0.3745 0.1690; 0.9206 0.3686 0.4196; 0.8360 0.3739 0.6715; 0.9029 0.3826 0.9200; 0.9249 0.6448 0.1090; 0.8273 0.6424 0.3649; 0.9315 0.6484 0.6113; 0.8225 0.6513 0.8543; 0.8281 0.8664 0.1763; 0.9087 0.8805 0.4193; 0.8459 0.8824 0.6717; 0.9165 0.8833 0.9297"}}, "notes_on_the_results": {"doubts": ["On the free path HSE06 has only a point at the r²SCAN+rVV10 top, and is much lower there. Its own top may lie elsewhere on that path and be higher.", "The free path's top lies at 0.94 eV a cell in PET-MAD and 1.73 in r²SCAN+rVV10, where an atom has moved 0.11 Å from the path. So the search is a poor guide here, and it wasn't tested that this saddle still joins the two states."]}, "run_times": ["tighter r²SCAN+rVV10 relaxations of the phases in our DFT code, 15 runs (96 atoms): 52 to 91 s each on 8 vCPUs (AMD EPYC).", "one route's r²SCAN+rVV10 relaxations and elastic bands in our DFT code, with starts and steps from PET-MAD, 3 runs (96 atoms): 897 to 1,583 s each on 4 vCPUs (AMD EPYC).", "one route's r²SCAN+rVV10 relaxations and elastic bands in our DFT code, with starts and steps from PET-MAD (96 atoms): 601 s on 8 vCPUs (AMD EPYC).", "a search for paths with PET-MAD, and its r²SCAN+rVV10 saddles in our DFT code, 2 runs (96 atoms): 712 to 1,059 s each on 16 vCPUs (AMD EPYC).", "r²SCAN+rVV10 single points in our DFT code, with a search for lower electronic states and Bader charges (96 atoms): 764 s on 16 vCPUs (AMD EPYC).", "the phases, bands and saddle relaxed again in r²SCAN, in our DFT code, with steps from PET-MAD (96 atoms): 1,482 s on 8 vCPUs (AMD EPYC).", "tighter r²SCAN relaxations of the phases in our DFT code (96 atoms): 355 s on 8 vCPUs (Intel Xeon).", "r²SCAN single points in our DFT code, with a search for lower electronic states (96 atoms): 354 s on 16 vCPUs (AMD EPYC).", "the phases, bands and saddle relaxed again in PBEsol, in our DFT code, with steps from PET-MAD (96 atoms): 948 s on 8 vCPUs (AMD EPYC).", "tighter PBEsol relaxations of the phases in our DFT code (96 atoms): 520 s on 8 vCPUs (AMD EPYC).", "PBEsol single points in our DFT code, with a search for lower electronic states (96 atoms): 87 s on 16 vCPUs (AMD EPYC).", "the phases, bands and saddle relaxed again in LDA, in our DFT code, with steps from PET-MAD (96 atoms): 1,231 s on 8 vCPUs (AMD EPYC).", "tighter LDA relaxations of the phases in our DFT code (96 atoms): 214 s on 8 vCPUs (AMD EPYC).", "LDA single points in our DFT code, with a search for lower electronic states (96 atoms): 124 s on 16 vCPUs (Intel Xeon).", "HSE06 single points in our DFT code, with a search for lower electronic states (96 atoms): 80 s on one H200.", "r²SCAN+rVV10 single points in our DFT code, with a search for lower electronic states and Berry phases (96 atoms): 1,018 s on 16 vCPUs (AMD EPYC).", "r²SCAN single points in our DFT code, with a search for lower electronic states and Berry phases (96 atoms): 1,003 s on 16 vCPUs (AMD EPYC).", "PBEsol single points in our DFT code, with a search for lower electronic states and Berry phases (96 atoms): 268 s on 16 vCPUs (AMD EPYC).", "LDA single points in our DFT code, with a search for lower electronic states and Berry phases (96 atoms): 247 s on 16 vCPUs (AMD EPYC).", "r²SCAN+rVV10 single points in our DFT code, with a search for lower electronic states, 2 runs (96 atoms): 208 to 256 s each on 8 vCPUs (AMD EPYC).", "HSE06 single points in our DFT code, with a search for lower electronic states (96 atoms): 80 s on one H100."]}